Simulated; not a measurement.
{"material": "amorphous SiO₂/largely crystalline HfO₂ with an oxide layer of 75% Ti and 25% Ge", "family": "dipole layers between amorphous silica and largely crystalline hafnia", "design": {"dopant": "Ti", "codopant": "Ge", "share": 25}, "added_cations_1e14_per_cm2": {"Ge": 1.81, "Ti": 5.44}, "method": "Learned potentials made this structure. NEP89 quenched the two films, and PET-MAD relaxed them, and then, with every mass set to 25 u, melted the middle of the stack at 5000 K, held it at 3200 K for 4.5 ps, cooled it to 1400 K in 9 ps and then to 100 K, and relaxed it. r²SCAN at 500 eV (PAW, Γ point, dipole correction) then relaxed it for up to 12 steps, towards 0.12 eV/Å. Atoms tagged 0 stayed where the potentials put them, and those tagged 2 moved as one body. The undoped stacks' and crystalline oxides' values were calculated beforehand in the DFT code, with the same PAW files. A threshold shift is the vacuum step of a blank, which is the same stack with a layer of HfO₂, less this stack's.", "check_against_measurements": "This method missed its check: for six elements, differences between mean shifts were 0.32 V off, where 0.25 was allowed and predicting no change gives 0.44. That supports a large change's direction, and not its size. The other quantities are unchecked. No measured shift was compared for Ge. Measured with Ti alone, in other stacks: about +0.25 V for 1 nm of its oxide (Maeng et al., Applied Physics Letters 96, 082905, 2010).", "limits": "There is no silicon channel, gate metal or fixed charge, and the layer was put at the interface by hand. The potentials have no explicit long-range electrostatics. PET-MAD's energies favour large dipoles more than r²SCAN's do, so it probably exaggerates differences between layers. The slab's free faces can set its gap. The melt's height is fixed by an assumed volume for each oxide, which the added thickness mostly repeats.", "note": "This is one small glass. Its step scatters from glass to glass by 0.6 to 1.2 V, depending on the layer, so only the mean of many is a prediction. A state's shares are as the DFT code divides it among the atoms, and another division would give other shares.", "zero_of_the_shifts": "The blank only adds HfO₂ to HfO₂, which should shift nothing, yet its vacuum step lies 0.26 ± 0.05 V from that of the stack with no layer, for an unknown cause. So the zero of these shifts is unsure by about that much, and those from the blank were mostly more negative than the measured ones. This layer's mean shift is negative from the blank and positive from the stack with no layer, so the calculation doesn't show which way it moves a threshold.", "threshold_shift_of_all_cells_V": {"mean": -0.078, "standard_error": 0.054, "cells": 124, "mean_from_the_stack_with_no_layer": 0.187}, "r2SCAN": {"vacuum_step_hafnia_less_silica_eV": -1.466, "slab_gap_eV": 2.964, "highest_filled_state_shares": {"O": 0.94, "Si": 0.0, "Hf": 0.06, "Ti": 0.0, "Ge": 0.0}, "lowest_empty_state_shares": {"O": 0.18, "Si": 0.0, "Hf": 0.02, "Ti": 0.79, "Ge": 0.0}, "threshold_shift_V": 0.043, "largest_force_left_eV_per_angstrom": 0.118, "dopants": {"Ge": {"effective_coordination_number": 3.94, "oxygen_bond_angstrom": 1.744, "share_of_its_oxygens_on_Si": 0.5, "share_of_its_oxygens_on_Hf": 0.38}, "Ti": {"effective_coordination_number": 4.32, "oxygen_bond_angstrom": 1.875, "share_of_its_oxygens_on_Si": 0.26, "share_of_its_oxygens_on_Hf": 0.7}}, "Si_O_Si_bridges": 42, "oxygens_on_one_Si": 12, "O_O_bonds": 0}, "structure_from_the_learned_potentials": {"cell_angstrom": [10.5, 10.5, 29.0], "elements": "O O Si O O O O O O Si Si O Si Si Si O O O Si O O O Si O O O Si Si O O Si O O O Si O Si O O Si O O O O O Si O Si O Si Si O O Si Si Si O O O O O Si O O O O Si Si O O O O Hf Hf O Hf O O Hf O Hf O O Hf Hf O Hf O Hf O O O O O O Hf O O O O O Hf O Hf O O Hf Hf O O Hf O O O O O O O O O Hf O O O O Hf O O Hf Hf Hf O O Hf O Hf Hf O O O O O Hf O Ti O O O O Ge O O O O Ti O Ti Ge O Ti Ti O O O O O Ti O", "tags": "100001000111110101000100000111101001000111011101100111001001000100101010111212121111222121222211111122111121212122212122121122121111222222221122111111111111111111111111", "positions_angstrom": [[5.317, 4.359, 10.405], [2.27, 1.735, 8.604], [4.449, 5.534, 6.406], [8.019, 7.15, 5.414], [8.524, 3.012, 6.638], [1.006, 5.663, 11.224], [5.318, 6.712, 5.666], [0.569, 9.319, 8.854], [6.514, 10.289, 7.904], [2.743, 0.708, 9.796], [3.28, 7.344, 11.795], [5.986, 8.451, 10.028], [10.282, 5.541, 12.252], [4.245, 0.719, 15.119], [6.81, 8.898, 8.722], [7.886, 2.796, 10.731], [5.598, 1.404, 6.041], [8.335, 9.062, 9.336], [6.651, 0.181, 6.306], [6.735, 7.722, 7.612], [9.37, 0.597, 8.058], [4.048, 0.829, 13.488], [8.494, 4.187, 7.751], [1.124, 5.967, 8.53], [9.398, 8.479, 7.105], [2.342, 7.92, 7.383], [1.857, 1.486, 7.016], [9.304, 3.502, 10.405], [3.99, 1.14, 10.698], [2.072, 7.865, 12.694], [7.21, 2.718, 12.205], [7.057, 4.287, 8.451], [3.692, 3.208, 12.244], [2.818, 5.676, 6.312], [5.484, 4.293, 8.796], [10.037, 7.073, 12.776], [4.62, 2.615, 6.539], [8.17, 0.663, 5.869], [8.886, 5.684, 7.335], [6.025, 8.361, 11.654], [1.608, 0.443, 10.938], [3.842, 5.821, 12.155], [1.88, 10.378, 6.784], [4.455, 8.408, 12.049], [9.151, 4.907, 11.265], [1.91, 5.853, 9.928], [4.791, 5.529, 8.002], [0.732, 7.864, 13.591], [6.799, 9.638, 12.246], [1.972, 9.331, 8.018], [1.638, 6.504, 7.063], [10.475, 2.616, 11.082], [0.911, 1.637, 13.727], [3.923, 4.467, 11.242], [9.27, 1.555, 6.734], [6.573, 7.714, 5.992], [2.795, 7.191, 10.24], [0.367, 1.914, 6.457], [4.869, 4.063, 5.807], [5.931, 1.8, 12.042], [4.868, 2.918, 8.14], [9.285, 6.987, 6.452], [3.149, 9.836, 9.01], [6.591, 6.941, 12.25], [9.59, 3.572, 8.779], [6.321, 9.27, 5.519], [4.358, 1.706, 12.162], [9.541, 9.507, 8.361], [0.152, 4.492, 13.458], [3.066, 2.214, 6.219], [2.851, 4.532, 10.016], [0.346, 6.641, 6.061], [4.973, 5.004, 19.265], [7.074, 5.798, 16.382], [0.455, 8.381, 19.336], [3.075, 0.867, 22.049], [6.524, 0.769, 19.986], [8.325, 9.958, 21.57], [4.709, 8.248, 17.071], [6.574, 7.553, 23.583], [8.175, 4.283, 19.469], [0.784, 6.128, 17.831], [9.93, 5.924, 20.016], [8.23, 0.329, 19.134], [10.074, 6.114, 22.06], [3.071, 4.74, 23.534], [8.328, 3.45, 23.156], [9.766, 0.313, 16.883], [4.826, 8.701, 23.154], [1.554, 9.113, 16.67], [1.326, 7.23, 21.768], [4.823, 1.985, 21.763], [4.825, 7.232, 21.765], [3.073, 9.991, 23.517], [8.332, 8.946, 18.566], [9.52, 7.329, 18.599], [5.736, 8.909, 18.568], [6.649, 5.809, 19.97], [6.255, 3.461, 19.0], [6.916, 3.736, 16.428], [10.073, 7.552, 23.583], [3.075, 6.114, 22.06], [2.976, 0.652, 20.055], [1.226, 4.93, 19.41], [5.338, 5.614, 14.816], [10.186, 0.744, 19.686], [6.574, 6.117, 22.057], [1.571, 9.952, 19.202], [10.079, 2.3, 23.577], [9.665, 7.856, 16.616], [8.325, 8.704, 23.155], [4.521, 1.485, 18.191], [8.33, 4.709, 21.577], [1.329, 1.984, 21.758], [1.32, 9.956, 21.57], [5.17, 1.871, 15.787], [6.577, 9.996, 23.526], [3.305, 9.08, 18.554], [4.83, 9.957, 21.571], [10.08, 4.742, 23.534], [10.48, 2.188, 18.063], [3.075, 2.297, 23.583], [8.363, 5.587, 17.916], [10.139, 3.574, 19.494], [4.82, 4.706, 21.578], [4.824, 3.45, 23.158], [6.692, 7.899, 16.274], [6.575, 4.743, 23.528], [0.871, 0.207, 15.677], [4.75, 10.331, 19.472], [8.138, 9.336, 16.421], [3.1, 5.658, 19.848], [8.323, 7.233, 21.766], [10.077, 0.865, 22.05], [6.575, 2.303, 23.579], [1.325, 8.7, 23.154], [6.575, 0.867, 22.051], [3.077, 7.55, 23.586], [10.074, 9.994, 23.525], [8.326, 1.984, 21.763], [0.527, 9.36, 14.176], [1.816, 3.31, 18.317], [1.328, 3.449, 23.156], [1.325, 4.705, 21.575], [3.889, 5.212, 16.002], [3.13, 6.825, 16.432], [2.752, 1.247, 15.67], [0.252, 2.728, 16.053], [4.072, 3.988, 17.443], [8.12, 0.003, 12.98], [8.356, 2.358, 18.37], [8.254, 9.888, 14.567], [1.013, 6.822, 14.812], [5.292, 6.125, 17.516], [1.039, 3.345, 14.564], [7.142, 0.482, 17.275], [1.153, 7.367, 16.486], [6.613, 5.713, 13.491], [7.927, 5.925, 14.595], [6.394, 2.302, 17.317], [0.342, 1.105, 11.997], [9.535, 10.362, 11.955], [6.742, 4.124, 12.823], [8.155, 1.784, 13.163], [4.501, 9.725, 15.686], [2.599, 4.164, 15.201], [3.16, 2.279, 17.336], [1.616, 0.951, 17.755]]}, "structure_after_r2SCAN": {"cell_angstrom": [10.5, 10.5, 29.0], "elements": "O O Si O O O O O O Si Si O Si Si Si O O O Si O O O Si O O O Si Si O O Si O O O Si O Si O O Si O O O O O Si O Si O Si Si O O Si Si Si O O O O O Si O O O O Si Si O O O O Hf Hf O Hf O O Hf O Hf O O Hf Hf O Hf O Hf O O O O O O Hf O O O O O Hf O Hf O O Hf Hf O O Hf O O O O O O O O O Hf O O O O Hf O O Hf Hf Hf O O Hf O Hf Hf O O O O O Hf O Ti O O O O Ge O O O O Ti O Ti Ge O Ti Ti O O O O O Ti O", "tags": "100001000111110101000100000111101001000111011101100111001001000100101010111212121111222121222211111122111121212122212122121122121111222222221122111111111111111111111111", "positions_angstrom": [[5.314, 4.409, 10.4], [2.27, 1.735, 8.604], [4.449, 5.534, 6.406], [8.019, 7.15, 5.414], [8.524, 3.012, 6.638], [1.072, 5.806, 11.226], [5.318, 6.712, 5.666], [0.569, 9.319, 8.854], [6.514, 10.289, 7.904], [2.745, 0.716, 9.792], [3.295, 7.446, 11.687], [5.906, 8.481, 9.962], [10.222, 5.838, 12.089], [4.353, 0.969, 15.044], [6.81, 8.898, 8.722], [7.949, 2.912, 10.79], [5.598, 1.404, 6.041], [8.332, 9.047, 9.333], [6.651, 0.181, 6.306], [6.735, 7.722, 7.612], [9.37, 0.597, 8.058], [4.021, 0.941, 13.434], [8.494, 4.187, 7.751], [1.124, 5.967, 8.53], [9.398, 8.479, 7.105], [2.342, 7.92, 7.383], [1.857, 1.486, 7.016], [9.358, 3.602, 10.411], [3.986, 1.191, 10.676], [2.055, 8.087, 12.45], [7.218, 2.85, 12.231], [7.057, 4.287, 8.451], [3.663, 3.297, 12.22], [2.818, 5.676, 6.312], [5.484, 4.293, 8.796], [9.99, 7.42, 12.459], [4.62, 2.615, 6.539], [8.17, 0.663, 5.869], [8.886, 5.684, 7.335], [6.006, 8.478, 11.576], [1.588, 0.489, 10.919], [3.833, 5.925, 12.102], [1.88, 10.378, 6.784], [4.462, 8.49, 12.03], [9.188, 5.113, 11.064], [1.947, 5.904, 9.899], [4.791, 5.529, 8.002], [0.681, 8.249, 13.266], [6.716, 9.834, 12.051], [1.972, 9.331, 8.018], [1.638, 6.504, 7.063], [10.532, 2.754, 11.143], [0.917, 1.973, 13.69], [3.916, 4.546, 11.222], [9.27, 1.555, 6.734], [6.573, 7.714, 5.992], [2.88, 7.225, 10.12], [0.367, 1.914, 6.457], [4.869, 4.063, 5.807], [5.914, 1.986, 11.987], [4.868, 2.918, 8.14], [9.285, 6.987, 6.452], [3.149, 9.836, 9.01], [6.645, 7.079, 12.122], [9.59, 3.572, 8.779], [6.321, 9.27, 5.519], [4.351, 1.812, 12.115], [9.541, 9.507, 8.361], [-0.064, 4.853, 13.38], [3.066, 2.214, 6.219], [2.841, 4.56, 10.002], [0.346, 6.641, 6.061], [4.891, 5.29, 19.087], [7.02, 6.104, 16.243], [0.54, 8.673, 18.975], [2.989, 1.237, 21.842], [6.432, 1.09, 19.798], [8.239, 10.329, 21.363], [4.673, 8.484, 16.972], [6.488, 7.924, 23.376], [8.038, 4.588, 19.278], [0.752, 6.365, 17.577], [9.924, 6.294, 19.833], [8.135, 0.556, 19.014], [9.989, 6.485, 21.853], [2.985, 5.111, 23.327], [8.242, 3.82, 22.949], [9.749, 0.642, 16.422], [4.74, 9.072, 22.947], [1.635, 9.39, 16.136], [1.24, 7.601, 21.561], [4.738, 2.356, 21.556], [4.739, 7.603, 21.558], [2.987, 10.361, 23.31], [8.359, 9.209, 18.399], [9.54, 7.605, 18.35], [5.63, 9.068, 18.564], [6.545, 6.127, 19.769], [6.162, 3.765, 18.817], [6.898, 4.043, 16.311], [9.987, 7.923, 23.376], [2.989, 6.484, 21.853], [2.946, 1.111, 19.803], [1.148, 5.243, 19.206], [5.331, 5.852, 14.666], [10.111, 1.038, 19.482], [6.488, 6.487, 21.85], [1.486, 10.33, 19.103], [9.993, 2.67, 23.37], [9.691, 8.177, 16.402], [8.239, 9.075, 22.948], [4.617, 1.732, 17.902], [8.244, 5.079, 21.37], [1.243, 2.355, 21.551], [1.234, 10.327, 21.363], [5.534, 1.978, 15.45], [6.491, 10.367, 23.319], [3.194, 9.484, 18.327], [4.744, 10.328, 21.364], [9.994, 5.113, 23.327], [10.349, 2.499, 17.838], [2.989, 2.667, 23.376], [8.314, 5.91, 17.768], [9.991, 3.94, 19.209], [4.734, 5.077, 21.37], [4.738, 3.82, 22.951], [6.66, 8.177, 16.221], [6.489, 5.114, 23.321], [0.942, 0.562, 15.402], [4.691, 10.626, 19.264], [8.167, 9.608, 16.213], [3.018, 5.978, 19.632], [8.238, 7.604, 21.559], [9.991, 1.236, 21.843], [6.489, 2.673, 23.372], [1.239, 9.071, 22.948], [6.489, 1.238, 21.844], [2.991, 7.921, 23.379], [9.988, 10.365, 23.318], [8.24, 2.355, 21.556], [0.539, 9.831, 13.671], [1.736, 3.47, 18.375], [1.242, 3.82, 22.949], [1.239, 5.076, 21.368], [3.816, 5.475, 15.77], [3.098, 7.106, 16.208], [2.924, 1.638, 15.647], [0.262, 3.242, 15.966], [3.875, 4.18, 17.162], [8.062, 0.131, 12.806], [8.264, 2.573, 18.176], [8.225, 9.815, 14.291], [0.895, 7.249, 14.536], [5.194, 6.339, 17.331], [0.946, 3.746, 14.394], [7.155, 0.645, 17.144], [1.154, 7.676, 16.221], [6.639, 5.895, 13.39], [7.93, 6.21, 14.493], [6.42, 2.519, 17.069], [0.35, 1.165, 12.002], [9.403, 10.638, 11.682], [6.82, 4.281, 12.823], [8.087, 1.87, 13.214], [4.524, 9.983, 15.643], [2.516, 4.62, 14.83], [3.047, 2.475, 17.401], [1.46, 1.18, 17.517]]}, "run_times": ["melt and quench of 2 cells with the learned potential PET-MAD, 64 runs (168 atoms): 2,078 to 5,121 s each on 4 vCPUs (AMD EPYC, Intel Xeon).", "r²SCAN relaxation, 128 runs (168 atoms): 101 to 669 s each on 16 vCPUs (AMD EPYC, Intel Xeon).", "HSE06 single point, 4 runs (168 atoms): 376 to 597 s each on 16 vCPUs (AMD EPYC)."]}